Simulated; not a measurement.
{"formula": "Y2CuGa2Ge", "space_group": "P-6m2", "property": "Bader charges", "method": {"name": "r²SCAN, with Bader's analysis of the density", "program": "our DFT code", "known_error": "In our tests on over 100 crystals, our DFT code's and VASP's mean charges of an element differed by 0.01 e in the median, and by about 0.3 e at most, in perchlorates, where our DFT code's match a calculation with all the electrons."}, "notes": ["Sites are numbered by element in the order of the structure's list, and are given only where an element's atoms differ by 0.05 e or more.", "A Bader charge is not an oxidation state: in a salt it's usually smaller, and in an alloy it also counts how the atoms share the space.", "Our own script averages the atoms' charges, and gives any maximum of the density on a bond between two like atoms of a non-metal or metalloid to those atoms.", "Electrons between the atoms, as in an electride, count as an atom's unless the density has a maximum there."], "values": {"mean_charges_e": {"Y": 1.71, "Cu": -0.64, "Ga": -0.8, "Ge": -1.19}, "charges_of_unlike_sites_e": {"Ga1": -0.83, "Ga2": -0.77}, "mean_basin_volumes_Å3": {"Y": 16.4, "Cu": 18.2, "Ga": 22.7, "Ge": 24.6}}, "structure": {"cell": {"a": 4.14, "c": 8.149}, "sites": [["Y", "2g", 0, 0, 0.2381], ["Cu", "1c", "1/3", "2/3", 0], ["Ga", "1d", "1/3", "2/3", 0.5], ["Ga", "1f", "2/3", "1/3", 0.5], ["Ge", "1e", "2/3", "1/3", 0]], "relaxed_in": "r²SCAN", "starting_structure": "a calculated one, made by putting other elements into a structure from the Materials Project or the Crystallography Open Database and relaxing it with the learned potential PET-OMat"}, "ground_state": {"method": "r²SCAN", "program": "our DFT code", "energy_above_hull_meV_per_atom": 24, "magnetic_order": "none"}, "notes_on_the_results": {"notes": ["The remaining notes are on the crystal's structure and ground state.", "The crystal's relaxation began in space group P3m1 with 6 atoms in the primitive cell, and ended within 0.03 Å of the higher symmetry of space group P-6m2."]}, "run_times": {"this_property": ["Our DFT code, r²SCAN single point with Bader charges (6 atoms, 882 k-points): 41 s on 4 vCPUs (AMD EPYC)."]}}